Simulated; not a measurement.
{"formula": "Y2Au5Zn5", "space_group": "Pmmm", "property": "optical response and colour of a metal", "method": {"name": "r²SCAN", "program": "dft", "known_error": "In our tests on 21 metals, its reflectance near 633 nm missed the measured one by 4 percentage points in the median, but by 19 to 28 in copper, TiN and AuAl₂, and in an earlier test by 38 in VN."}, "notes": ["The spectrum is that of independent particles, without local fields or spin–orbit coupling. The free electrons' damping isn't calculated, but taken as 0.1 eV. The transitions between bands are smeared by 0.1 eV, and their lifetimes, which would smooth peaks and dips, are left out.", "A reflectance is a flat surface's at normal incidence, and the colour is that of its mirror reflection in daylight. They and ε are means over polarisations. The film is free-standing and has that mean ε, and the sunlight is AM1.5G. The sphere is far smaller than the wavelength, and a value for a range is a mean over photon energy. The dip is the lowest clear local minimum from 390 to 750 nm, and its place is only rough.", "r²SCAN puts the filled d bands of Au too high, so any transitions from them begin too low, in a true metal by some tenths of an eV.", "The lowest plasmon is taken as the first energy at which ε₁ rises through zero with an ε₂ under 2, or under 5 if that zero is sharp. The strongest peak of energy loss can lie far higher. Over 8 eV ε₁ often grazes zero, so the plasmon can be many eV wide, and another zero could have counted. Its energy hasn't been tested against measurement."], "values": {"unscreened_plasma_energy_of_free_electrons_eV": 4.93, "least_unscreened_plasma_energy_over_polarisations_eV": 4.14, "polarisation_of_plasmon_and_onset": "along a", "lowest_plasmon_eV": 9.8, "interband_onset_eV": null, "reflectance_percent": {"450 nm": 42, "550 nm": 52, "633 nm": 67, "650 nm": 68}, "permittivity_at_633_nm": {"ε1": -9.3, "ε2": 9.5}, "dip_in_reflectance": {"wavelength_nm": 480, "reflectance_percent": 39}, "interband_ε2": {"0.5 eV": 117, "0.75 eV": 65, "1 eV": 33, "1.25 eV": 20, "1.5 eV": 14, "2 eV": 8.8, "3 eV": 10, "5 eV": 7.6}, "plasmonic_quality_−ε1/ε2_at_633_nm": 0.98, "colour_CIELAB": {"L*": 78, "a*": 8, "b*": 14, "C*": 16}, "sunlight_absorbed_by_an_opaque_piece_percent": 32, "daylight_through_a_10_nm_film_percent": 44, "width_of_hyperbolic_range_eV": 0.0, "absorption_of_a_small_sphere_in_water_um2_per_um3": {"400 to 700 nm": 25, "700 to 1350 nm": 3.9}, "mean_interband_ε2_from_800_to_2500_nm": 44}, "structure": {"cell": {"a": 4.475, "b": 5.232, "c": 9.35}, "sites": [["Y", "1a", 0, 0, 0], ["Y", "1g", 0, 0.5, 0.5], ["Au", "1d", 0.5, 0, 0.5], ["Au", "2q", 0, 0, 0.32], ["Au", "2r", 0, 0.5, 0.1655], ["Zn", "1f", 0.5, 0.5, 0], ["Zn", "4v", 0.5, 0.2506, 0.2469]], "relaxed_in": "r²SCAN", "starting_structure": "a calculated one from the Alexandria database"}, "ground_state": {"method": "r²SCAN", "program": "dft", "energy_above_hull_meV_per_atom": 24, "magnetic_order": "none"}, "notes_on_the_results": {"notes": ["The free electrons' plasma energy is 4.93 eV (6.0 along a, 4.5 along b and 4.1 along c). The plasmon is given for light polarised along a, where the crystal conducts best. That polarisation's ε₁ first rises through zero at 2.56 eV, but with an ε₂ of 7.7 that is too damped to count as a plasmon. The lowest zero that is sharp, or has little loss, is the plasmon at 9.80 eV.", "Up to 8 eV, the mean ε₂ of the transitions between bands has a local peak of 11 at 2.9 eV. For light polarised along a, the ε₂ of the transitions between bands is already over 1 at 0.3 eV, the lowest energy that is looked at, so no onset is given. A clear window, in which it stays under 1 just above the plasmon, is looked for only where the plasmon lies under 5 eV.", "At 633 nm, depending on the polarisation, it reflects 68% along a, 67% along b and 66% along c, a contrast of 3 points by the unrounded values.", "Between 0.5 and 5 eV, a small sphere of it in water absorbs with its most prominent peak at 2.42 eV, where its cross-section for each volume is 32 μm² per μm³ and ε is −2.4 + 6.7i for the polarisation that absorbs most. By 5 eV that cross-section has risen further, to 69. The sphere's plasmon needs ε₁ near −3.5 and a small ε₂.", "From 3.30 eV to 4.02 eV, ε₁ is negative for one polarisation and positive for another, and that is the widest of several such stretches. But to count as hyperbolic it has to be larger in size than ε₂ in both, and no such range is 0.05 eV wide. Within that stretch it comes nearest at 3.83 eV, where ε is −0.28 + 13i along a, 1.1 + 9.0i along b and −1.2 + 9.5i along c."]}, "run_times": {"this_property": ["r²SCAN single point with independent-particle optics (12 atoms, 252 k-points, 126-point k-mesh for the optics, 165 bands, k·p interpolation between the k-points): 2.2 min on 4 vCPUs (AMD EPYC)."]}}